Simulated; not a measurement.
{"film": "amorphous In–Zn oxide (In:Zn = 1:3)", "defect": "an oxygen vacancy", "method": "Plane-wave PAW DFT in VASP 6.6.1, with the potentials In_d, Ga_d_GW, Zn, O and H, at 450 eV, in a periodic amorphous cell of about 72 metal atoms, made self-consistent at the one k-point (¼, ¼, ¼). Each run begins with a rough one in PBEsol, which in a charged cell gives a BRMIX warning, as it starts from neutral atoms. Every run is a single point at a structure that r²SCAN relaxed in our DFT code, in a cell that a learned potential had quenched. A defect's structure is a minimum from a search about one site. It needn't be the lowest there, nor its charge the stable one. The cell has one defect for about 100 O, and a uniform background cancels any charge. Its O are matched to the perfect film's by the least movement, which also names any vacant site, and a distance from the defect is from the nearest of that site and its H. r²SCAN and LAK are meta-GGAs, and HSE06 is a screened hybrid. A shift is a core electron's binding energy, as XPS sees it, less its element's mean in the perfect cell. An initial-state shift has no hole, and is that of the depth of r²SCAN's 1s level, for the metals too. A shift with the hole comes from the cost in total energy of taking an electron from one atom's O 1s, In 3d, Ga 2p or Zn 2p shell and out of the cell, while the valence electrons relax, without spin, and the atoms and the other core electrons are held. That cost less the 1s level's depth is set against its mean over eight O, or two atoms of that metal, drawn at random from the perfect cell, and the difference is added to the initial-state shift. A defect's cell is aligned with the perfect one on the levels of the half of the atoms that lie furthest from the defect. The atoms described are any hydroxyl's O, the nearest metal to any H on metal and, where electrons are trapped, the nearby metal or pair of metals whose spheres gain most s electrons in r²SCAN. Beside an H, those must also match the metals that hold the electrons in our DFT code. If that leaves no O or no metal, the most changed one is added, which is that within 4 Å whose 1s level the defect moves most, up or down. In, Ga and Zn count as bonded to O within 2.65, 2.35 and 2.5 Å, and to H within 2.45, 2.2 and 2.25, and H to O within 1.3.", "film's_making": "The film is modelled by 7 cubic, periodic and stoichiometric cells of 153 atoms, with no surface and no hydrogen of their own. A learned potential cooled each from a melt, at 30 K/ps from 1,900 to 700 K, at no pressure. Most compositions were cooled more slowly, but those like this one then tend to crystallise. 3 more of this film's cells were dropped for beginning to crystallise. r²SCAN relaxed the cells to zero pressure, though a cube keeps a shear stress of about 1 GPa, and aged them: it put a vacancy (neutral, and +2) or a proton at each O, or a hydride beside each metal atom, relaxed, undid that and relaxed again, and kept any form that was over 0.04 eV lower with no O–O or metal–metal bond. A wider search can still find lower ones. A sputtered or ALD film isn't made so, and its structure may differ.", "known_errors": "An initial-state shift can have the wrong sign beside a defect: in our first 450 or so defects, r²SCAN's hole added 0.4 to 1.0 eV at a hydroxyl, and took 0.3 to 1.0 eV from a metal with trapped electrons, 0.2 ± 0.1 from a hydride's metal and 0.1 ± 0.2 from an O beside a vacancy. Beside a charged defect that was alone, with no free carriers, the shifts would be roughly 0.2 eV higher for each positive charge and lower for each negative one, which can be 100% of them, and that isn't added. The few drawn atoms leave the zero of the shifts with a hole unsure by about 0.04 eV, or 8% of a shift of 0.5 eV. In five defects' cells, a cutoff of 600 eV or four k-points moved r²SCAN's shifts by at most 0.01 eV, or 2% of their mean size. Between gases, such shifts were within about 5% of those of PySCF with all electrons, though each metal had only two or three gases. No larger cell was tried, and no second code has repeated a film.", "lab_check": "Against hydroxyls' measured O 1s shifts in eight crystalline hydroxides and oxyhydroxides, r²SCAN's were 14% (0.16 eV) off on average, mostly too small, which passes our bar of 25%. LAK's and HSE06's were 12% off. In amorphous InGaZnO₄, ZnGa₂O₄ and ZnAl₂O₄, seven separations of O 1s from a metal's line, less the same in that metal's own oxide, were 92% (0.23 eV) off in r²SCAN, which misses that bar, though the sources themselves scatter by 0.1 to 0.3 eV. The shifts of metal–metal bonds in GaSe and InSe had the right sign and were 33% too small, but are too few for a test. No shift at a vacancy or a hydride was checked.", "series": "XPS shifts: oxygen vacancies in amorphous In–Zn oxide (In:Zn = 1:3)", "cell": {"name": "cell 3, site 128", "atoms_with_no_defect": "In18 Zn54 O81", "side_Å": 12.39, "film's_density_g/cm³": 6.03}, "charge": "0", "metals_about_the_vacant_site_in_the_perfect_film": "InZn3", "atoms_within_4_Å_of_the_defect_or_described_below,_by_their_numbers_in_this_cell,_xyz_in_Å": "the vacant site: 0.00 0.00 0.00; Zn 65: 0.43 1.48 0.72; Zn 44: 1.62 -0.58 -0.37; In 5: -0.76 0.54 -1.74; Zn 64: -0.98 -1.76 1.37; O 140: -2.54 1.15 -0.76; O 81: -0.11 -1.32 -2.58; O 117: -0.94 1.65 2.25; O 73: 0.64 -2.17 2.21; O 113: 1.67 -2.61 -0.69; In 11: -2.81 1.10 1.39; O 142: 3.01 -0.97 1.05; O 149: 2.59 -0.27 -2.09; O 98: 2.18 2.07 1.47; O 135: -2.72 -1.06 1.68; O 109: 0.14 3.46 0.19; O 90: -1.21 -3.34 0.26; O 125: -0.02 2.08 -2.89; In 15: -0.12 -3.27 -1.65", "atoms": [{"line": "O 1s of atom 73", "is": "the most changed O within 4 Å", "neighbours_(and_how_many_O_each_metal_has)": "Zn at 1.87 Å (3 O), Zn at 2.00 Å (5 O), Zn at 2.01 Å (4 O), In at 2.26 Å (6 O)", "from_the_defect_Å": 3.16, "in_the_perfect_film": "Zn at 1.93 Å (4 O), Zn at 1.96 Å (4 O), Zn at 2.00 Å (4 O), In at 2.26 Å (6 O)", "moved_from_there_Å": 0.05, "initial-state_shift_in_r²SCAN_eV": 0.11, "of_which_the_change_from_the_perfect_film_eV": 0.24, "shift_with_the_hole_eV": {"r²SCAN": 0.06, "LAK": 0.06, "HSE06": 0.05}}, {"line": "In 3d of atom 5", "is": "a metal with a share of the trapped electrons", "neighbours": "O at 2.05, 2.12, 2.14 and 2.41 Å; nearest metal Zn at 2.90 Å", "from_the_defect_Å": 1.98, "in_the_perfect_film": "O at 2.03, 2.10, 2.14, 2.19 and 2.24 Å; nearest metal Zn at 2.90 Å", "moved_from_there_Å": 0.27, "s_electrons_gained_in_r²SCAN": 0.05, "initial-state_shift_in_r²SCAN_eV": 0.39, "of_which_the_change_from_the_perfect_film_eV": 0.4, "shift_with_the_hole_eV": {"r²SCAN": -0.05, "LAK": -0.08, "HSE06": -0.07}}, {"line": "Zn 2p of atom 65", "is": "a metal with a share of the trapped electrons", "neighbours": "O at 1.98, 2.06 and 2.07 Å; nearest metal Zn at 2.61 Å", "from_the_defect_Å": 1.7, "in_the_perfect_film": "O at 1.94, 1.95, 2.00 and 2.02 Å; nearest metal Zn at 2.86 Å", "moved_from_there_Å": 0.28, "s_electrons_gained_in_r²SCAN": 0.05, "initial-state_shift_in_r²SCAN_eV": 0.89, "of_which_the_change_from_the_perfect_film_eV": 0.81, "shift_with_the_hole_eV": {"r²SCAN": 0.19, "LAK": 0.14, "HSE06": 0.16}}], "other_atoms_within_4_Å": {"columns": "the atom (and its neighbours), its distance from the defect in Å, its initial-state shift in r²SCAN, and the change in that from the perfect film, in eV", "rows": ["Zn 44 (3 O, was 4 O) 1.76 0.71 0.78", "Zn 64 (3 O, was 4 O) 2.44 0.89 0.79", "O 140 (In2Zn2) 2.89 0.44 0.07", "O 81 (In2Zn2) 2.90 0.06 0.02", "O 117 (In2Zn2) 2.94 0.19 0.01", "O 113 (In2Zn2) 3.18 -0.07 0.05", "In 11 (6 O) 3.32 -0.03 0.01", "O 142 (InZn3) 3.33 -0.18 -0.04", "O 149 (Zn4) 3.34 -0.22 -0.05", "O 98 (Zn4) 3.34 -0.07 -0.07", "O 135 (InZn3) 3.36 0.48 0.18", "O 109 (InZn3) 3.47 -0.12 -0.04", "O 90 (In2Zn2) 3.56 0.43 0.10", "O 125 (InZn3) 3.56 -0.34 0.07", "In 15 (6 O) 3.66 -0.09 0.04"]}, "initial-state_shifts_in_r²SCAN_of_the_cell's_80_O": {"mean_change_from_the_perfect_film_of_the_12_within_4_Å_eV": 0.05, "greatest_eV": {"here": 0.59, "at_the_same_sites_in_the_perfect_film": 0.59}, "number_over_+0.8_eV": {"here": 0, "at_the_same_sites_in_the_perfect_film": 0}}, "mean_seconds_for_one_hole_on_16_vCPUs,_with_the_last_two_starting_from_r²SCAN's_orbitals": {"the start in PBEsol": 192, "r²SCAN": 285, "LAK": 425, "HSE06": 2054}, "run_times": ["r²SCAN ground state, with core levels and field gradients, in VASP, 2 runs (152 to 153 atoms): 362 to 624 s each on 16 vCPUs (AMD EPYC).", "single points with a core hole in r²SCAN, then LAK, then HSE06, in VASP, 3 runs (152 atoms): 2,681 to 3,302 s each on 16 vCPUs (AMD EPYC).", "LAK ground state, with core levels and field gradients, in VASP (152 atoms): 683 s on 16 vCPUs (AMD EPYC).", "HSE06 ground state, with core levels and field gradients, in VASP (152 atoms): 2,619 s on 16 vCPUs (AMD EPYC)."]}